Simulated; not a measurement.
{"formula": "CeNiSn3", "space_group": "Cmmm", "property": "Mössbauer parameters", "of": {"nucleus": "119Sn"}, "method": {"name": "r²SCAN", "program": "dft", "known_error": "In our tests its isomer shifts missed 27 measured ones by 0.12 mm/s on average, and its splittings were typically a quarter off, and too large for tin(II)."}, "notes": ["The parameters are for atoms at rest. Velocities are for the γ ray of 23.87 keV. The splitting has the sign of eQVzz, for the excited level's tabulated quadrupole moment Q of −132 mb (Stone, IAEA, INDC(NDS)-0833, 2021). A site's number counts its element's sites in the structure's order.", "The hyperfine field rests on the calculated magnetic order, leaves out its orbital and dipolar parts, and isn't given as a value. At Sb in Pd₂MnSb it was 15% too large (Phys. Rev. C 13, OSTI 7362589).", "The isomer shift is against CaSnO₃ or SnO₂, from the density at the nucleus by a straight line that is fitted to the measured shifts of 27 sites. How well it ranks similar crystals hasn't been tested.", "Spin–orbit coupling is left out, which can move the gradients at and beside Ce and Sn. In our tests it moved some heavy elements' by next to nothing, and Bi's in Bi₂Se₃ by over half.", "The gradients are those of the magnetic state, whose order, uneven filling of the orbitals or slight distortion can give a site a gradient or an asymmetry that the structure's symmetry forbids.", "The remaining notes are on the crystal's structure and ground state.", "r²SCAN leaves the 4f electron of trivalent Ce at the Fermi level, which can make an insulator a metal. A partly filled 4f shell has several states in r²SCAN, and a calculation can end in one that is up to 0.1 eV per atom above the lowest.", "r²SCAN can give a metal moments that are too large, or that the real one lacks, and can choose the wrong order."], "values": {"sites": {"Sn1": {"isomer_shift_mm_per_s": 1.91, "quadrupole_splitting_mm_per_s": -1.25, "Vzz_1e21_V_per_m2": 14.9, "asymmetry": 0.24, "Vzz_axis": "along a", "contact_hyperfine_field_T": null}, "Sn2": {"isomer_shift_mm_per_s": 1.91, "quadrupole_splitting_mm_per_s": -1.23, "Vzz_1e21_V_per_m2": 14.7, "asymmetry": 0.2, "Vzz_axis": "along c", "contact_hyperfine_field_T": null}, "Sn3": {"isomer_shift_mm_per_s": 1.83, "quadrupole_splitting_mm_per_s": -0.95, "Vzz_1e21_V_per_m2": 11.3, "asymmetry": 0.26, "Vzz_axis": "along a", "contact_hyperfine_field_T": null}}, "mean_isomer_shift_mm_per_s": 1.88}, "structure": {"cell": {"a": 4.506, "b": 23.83, "c": 4.478}, "sites": [["Ce", "4i", 0, 0.1682, 0], ["Ni", "4j", 0, 0.3895, 0.5], ["Sn", "4i", 0, 0.4401, 0], ["Sn", "4j", 0, 0.0601, 0.5], ["Sn", "4j", 0, 0.286, 0.5]], "relaxed_in": "r²SCAN", "starting_structure": "a calculated one from the Open Quantum Materials Database"}, "ground_state": {"method": "r²SCAN", "program": "dft", "energy_above_hull_meV_per_atom": 0, "magnetic_order": "antiferromagnetic"}, "notes_on_the_results": {"notes": ["At Sn1 the calculation gives a contact hyperfine field of size 0.2 T.", "At Sn2 the calculation gives a contact hyperfine field of size 0.8 T.", "At Sn3 the calculation gives a contact hyperfine field of size 0.4 T.", "By Löwdin's projections, Sn1's valence shell holds 1.41 s and 2.71 p electrons, of which the p orbital along the axis of Vzz holds 0.82 electrons, and the two across it 0.95 each on average; Sn2's valence shell holds 1.41 s and 2.72 p electrons, of which the p orbital along the axis of Vzz holds 0.82 electrons, and the two across it 0.95 each on average; Sn3's valence shell holds 1.34 s and 2.93 p electrons, of which the p orbital along the axis of Vzz holds 0.86 electrons, and the two across it 1.04 each on average. These counts move charge from anions to cations, so they compare only between sites with like neighbours, and to about 0.03 electron. In our tests an imbalance of under 0.2 electron followed the gradient poorly. In a few test crystals an s electron was worth about +3.6 mm/s of shift, and a p electron −0.4."]}, "run_times": {"this_property": ["r²SCAN single point with electric field gradients, 2 runs (20 atoms, spin-polarised): 3.3 min (392 k-points) and 35 min (192 k-points) on 16 vCPUs.", "r²SCAN single point (20 atoms, 240 k-points, spin-polarised): 3.4 min on 16 vCPUs (AMD EPYC).", "Together these used 11 vCPU-hours."]}}